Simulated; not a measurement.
{"formula": "ZnNiGaO4", "space_group": "C2/c", "property": "lattice thermal conductivity", "of": {"temperature_K": 300}, "method": {"name": "the phonons' Boltzmann equation with three-phonon, four-phonon and isotope scattering but none by spins, and wave-like tunnelling between branches, on forces from r²SCAN+U", "program": "The DFT code, phono3py 4.13 and FourPhonon 1.3, with our own scripts for the force constants", "known_error": "In our test of r²SCAN near 300 K on 44 crystals that are bonded in three dimensions, it lay typically 13% above single crystals' measured values and 50% above polycrystals', and one in ten was off by a factor of 2. None of those was a metal or a magnet, or held hydrogen."}, "notes": ["The conductivity is a mean over directions, for the perfect lattice as it is at 0 K, whether or not that survives to this temperature.", "The force constants were fitted to the forces in 50 randomly displaced supercells, with Born charges found by perturbation theory with PBEsol+U, on the crystal as relaxed in that, with a U of 6.2 eV on Ni.", "The forces are those of the antiferromagnetic state that was calculated, at 0 K. Heat that the spins carry is left out, and so is their scattering of phonons. That scattering would lower the lattice's part, above all where the spins are disordered. In our test at 300 K, MnF₂, MnO and MnTe, and NiO and Fe₂O₃ with a U, came out at 0.7 to 1.4 times their measured conductivities, but Cr₂O₃ at 3.4 times.", "The strongest bonds set the cubic forces' share, which says little of a loosely held atom.", "The carriers' medians are weighted by the heat that each mode carries, and that of the free path needn't be the product of the other two. These medians follow whichever modes still carry the heat, so more scattering can raise them.", "Branches are counted from the lowest at each wavevector.", "The phonons' mesh has 450 wavevectors, and a listed mode's share of the heat is that of all its equivalent wavevectors together. The modes nearest Γ also stand for the longer waves that the mesh misses, so their shares, and those of the lowest frequencies, depend on the mesh.", "Tunnelling between branches is in the conductivity, and is left out of the shares of the heat and of the medians.", "The crystal is taken as perfectly ordered, and any mixing of its elements on one kind of site, as in a solid solution, would usually lower the conductivity, and greatly if their masses differ widely.", "An element's sites are numbered in the order in which the structure lists them.", "The heat capacity and the diffusivity too are the vibrations' alone.", "Wavevectors q are in the reciprocal axes of the conventional cell.", "The remaining notes are on the crystal's structure and ground state.", "In our tests on oxides, the gap in r²SCAN with a U missed measured ones by 0.5 eV on average, and was about as often too wide as too narrow.", "r²SCAN+U can choose the wrong magnetic order, or give one to a crystal that really has none.", "With a U, an order of the d orbitals can distort a crystal far more than it really does."], "caution": "The crystal's structure or ground state is in some doubt; see the notes after the results.", "values": {"conductivity_W_per_m_K": 24, "conductivity_by_axis_W_per_m_K": {"a": 25, "b": 24, "c": 24}, "principal_conductivities_W_per_m_K": [22, 24, 25], "isotopically_pure_conductivity_W_per_m_K": 24, "conductivity_in_100_nm_grains_W_per_m_K": 9.9, "conductivity_by_axis_within_one_100_nm_grain_W_per_m_K": {"a": 11, "b": 9.7, "c": 11}, "frequency_below_which_heat_is_carried_in_100_nm_grains_cm-1": {"50%": 98, "90%": 239}, "percent_of_heat_by_the_lowest_three_branches_in_100_nm_grains": 75, "lattice_thermal_diffusivity_mm2_per_s": 7.7, "isochoric_heat_capacity_MJ_per_m3_K": 3.08, "heat_carriers": {"median_free_path_nm": 160, "median_speed_km_per_s": 3.9, "median_lifetime_ps": 38, "percent_of_heat_capacity_that_carries_half_the_heat": 0.56}, "frequency_below_which_heat_is_carried_cm-1": {"50%": 71, "90%": 145}, "percent_of_heat_by_frequency_cm-1": {"0 to 50": 31, "50 to 75": 23, "75 to 100": 22, "100 to 125": 11, "125 to 150": 3, "150 to 175": 1, "175 to 200": 2, "200 to 225": 2, "225 to 250": 1, "over 250": 4}, "percent_of_heat_by_branch": {"1": 29, "2": 37, "3": 24, "4": 1, "5": 1, "6": 0, "7 to 42": 9}, "modes_that_carry_the_most_heat": [{"branch": 1, "at": "q = (1/5, 0, −1/9)", "equivalent_wavevectors": 2, "frequency_cm-1": 32, "speed_km_per_s": 4.0, "lifetime_ps": 220, "percent_of_heat": 3.5}, {"branch": 1, "at": "q = (0, 0, 1/9)", "equivalent_wavevectors": 2, "frequency_cm-1": 34, "speed_km_per_s": 3.9, "lifetime_ps": 210, "percent_of_heat": 3.5}, {"branch": 2, "at": "q = (1/5, 0, −1/9)", "equivalent_wavevectors": 2, "frequency_cm-1": 35, "speed_km_per_s": 4.2, "lifetime_ps": 180, "percent_of_heat": 3.1}, {"branch": 3, "at": "q = (1/5, 0, −1/9)", "equivalent_wavevectors": 2, "frequency_cm-1": 54, "speed_km_per_s": 6.6, "lifetime_ps": 71, "percent_of_heat": 3.1}, {"branch": 1, "at": "q = (0, 1/5, 0)", "equivalent_wavevectors": 2, "frequency_cm-1": 33, "speed_km_per_s": 3.9, "lifetime_ps": 190, "percent_of_heat": 3.0}, {"branch": 3, "at": "q = (1/5, 1/5, −1/9)", "equivalent_wavevectors": 4, "frequency_cm-1": 83, "speed_km_per_s": 6.6, "lifetime_ps": 38, "percent_of_heat": 2.9}, {"branch": 3, "at": "q = (0, 1/5, 0)", "equivalent_wavevectors": 2, "frequency_cm-1": 54, "speed_km_per_s": 6.5, "lifetime_ps": 68, "percent_of_heat": 2.9}, {"branch": 2, "at": "q = (0, 1/5, 0)", "equivalent_wavevectors": 2, "frequency_cm-1": 35, "speed_km_per_s": 4.2, "lifetime_ps": 160, "percent_of_heat": 2.9}], "heat_capacity_weighted_anharmonic_linewidth_percent_of_frequency": 1.2, "cubic_forces_at_classical_thermal_displacements_percent_of_harmonic": 15, "four_phonon_percent_of_heat_carrying_phonons_scattering": 3, "tunnelling_percent_of_conductivity": 2}, "structure": {"cell": {"a": 8.136, "b": 8.109, "c": 5.897, "beta": 133.43}, "sites": [["Zn", "4e", 0, 0.38, 0.25], ["Ni", "4c", 0.25, 0.25, 0], ["Ga", "4a", 0, 0, 0], ["O", "8f", 0.0126, 0.2402, 0.9914], ["O", "8f", 0.2262, 0.0154, 0.9675]], "relaxed_in": "r²SCAN+U (U = 2.4 eV on Ni)", "starting_structure": "a calculated one from the Alexandria database"}, "ground_state": {"method": "r²SCAN+U", "program": "dft", "energy_above_hull_meV_per_atom": 2, "magnetic_order": "antiferromagnetic", "kind_of_order_is_decided_in_this_method": false}, "notes_on_the_results": {"notes": ["The direction of the lowest principal value lies 15° from the normal to a and b.", "The conductivity would be 3% higher without four-phonon scattering, and unchanged in the relaxation-time approximation.", "Our own correction for the longest sound waves, which phono3py's mesh samples poorly, gives 19% of the conductivity.", "The grains' walls are taken to scatter every phonon. The conductivity in grains includes 0.38 W/(m K) of tunnelling, which was calculated again with the walls' scattering added to the modes' widths. The values by axis within one grain include tunnelling.", "By the fitted force constants, the lowest optical mode at Γ is 149 cm⁻¹, with 62% of its kinetic energy on Ga, 22% on Ni and 11% on O (10% on O1); and the lowest mode of the waves that double the cell, at q = (1/2, 1/2, 0), is 86 cm⁻¹, with 44% of its kinetic energy on Ga, 22% on Zn, 22% on O (11% on O1 and 10% on O2) and 13% on Ni. A mode can be low because its atoms are heavy, so these shares needn't show which atom is held most loosely.", "A separate calculation of its harmonic spectrum, by frozen waves, found no imaginary mode at its own wavevectors.", "The remaining notes are on the crystal's structure and ground state.", "The crystal's relaxation began in space group Imma with 14 atoms in the primitive cell, and didn't keep that symmetry.", "The magnetic order is undecided, since the lowest states are too close to rank with confidence.", "The gap depends on the order: in r²SCAN+U and on the same k-points, another state, with a net moment of 1.0 μB per formula unit, has a gap that is 0.14 eV narrower.", "Against the structure on which the magnetic orders were first compared, the lowest one's relaxation strains the crystal by up to 3.0% and shifts atoms by up to 0.07 Å."]}, "run_times": {"this_property": ["Drawing of randomly displaced supercells: 4 s on 4 vCPUs (AMD EPYC).", "r²SCAN+U single point, 54 runs (spin-polarised): from 73 s (84 atoms, 18 k-points) to 9.9 min (140 atoms, 36 k-points) on 16 vCPUs (AMD EPYC), summing to 3.2 h.", "PBEsol+U single point, 5 runs (spin-polarised): from 14 s (28 atoms, 32 k-points) to 42 s (28 atoms, 192 k-points) on 16 vCPUs (AMD EPYC), summing to 2.1 min.", "PBEsol+U search for the lowest filling of the orbitals (28 atoms, 8 k-points, spin-polarised, light settings): 26 s on 4 vCPUs (AMD EPYC).", "PBEsol+U relaxation (28 atoms, 72 k-points, spin-polarised, 8 steps): 74 s on 16 vCPUs (AMD EPYC).", "PBEsol+U single point with band energies, 3 runs (14 atoms, 300 k-points, spin-polarised): from 16 s (bands at 30 k-points) to 34 s (bands at 455 k-points) on 16 vCPUs (AMD EPYC), summing to 67 s.", "PBEsol+U DFPT permittivity and Born charges with their ground state (14 atoms, 300 k-points, 8×8×8 k-mesh for the density and further k-points of its own for the field's response, spin-polarised): 9.0 min on 16 vCPUs (AMD EPYC).", "phono3py and FourPhonon, phonon Boltzmann transport with three-phonon scattering and randomly sampled four-phonon processes, after a fit of force constants to given forces (14 atoms, 450 three-phonon q-points): 6.2 min on 16 vCPUs (AMD EPYC).", "Together these used 56 vCPU-hours."]}}